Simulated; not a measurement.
{"formula": "LiCe2Ag3S6", "space_group": "C2/m", "property": "electric field gradients and quadrupole couplings", "method": {"name": "r²SCAN", "program": "dft", "known_error": "In our tests on 74 crystals, 83 quadrupole couplings of various elements lay typically 10% from the measured ones, and within 25% four times in five, though small ones can be far off."}, "notes": ["The gradients are for atoms at rest. Vzz is the tensor's principal value of largest size. A coupling is the size of eQVzz/h, for the isotope's tabulated quadrupole moment Q (Stone, IAEA, INDC(NDS)-0833, 2021). A site's number counts its element's sites in the structure's order.", "Spin–orbit coupling is left out, which can move the gradients at and beside Ce. In our tests it moved some heavy elements' by next to nothing, and Bi's in Bi₂Se₃ by over half.", "The remaining notes are on the crystal's structure and ground state.", "r²SCAN leaves the 4f electron of trivalent Ce at the Fermi level, which can make an insulator a metal. A partly filled 4f shell has several states in r²SCAN, and a calculation can end in one that is up to 0.1 eV per atom above the lowest.", "r²SCAN puts Cu's and Ag's filled d levels too high, so such a compound's gap is typically 0.6 to 1.1 eV too narrow, and can close."], "caution": "Some of these results are doubtful; see the notes after them.", "values": {"sites": {"Li": {"Vzz_1e21_V_per_m2": 0.022, "asymmetry": 0.89, "Vzz_axis": "at 50° to its shortest bond (to S)", "isotope": "7Li", "quadrupole_coupling_size_MHz": 0.021, "highest_NQR_line_MHz": 0.012}, "Ag1": {"Vzz_1e21_V_per_m2": 2.38, "asymmetry": 0.26}, "Ag2": {"Vzz_1e21_V_per_m2": -8.52, "asymmetry": 0.09}, "Ce": {"Vzz_1e21_V_per_m2": null}, "S1": {"Vzz_1e21_V_per_m2": 1.79, "asymmetry": 0.04, "isotope": "33S", "quadrupole_coupling_size_MHz": 3.0, "highest_NQR_line_MHz": 1.5}, "S2": {"Vzz_1e21_V_per_m2": 1.41, "asymmetry": 0.23, "isotope": "33S", "quadrupole_coupling_size_MHz": 2.37, "highest_NQR_line_MHz": 1.2}, "S3": {"Vzz_1e21_V_per_m2": 1.05, "asymmetry": 0.98, "isotope": "33S", "quadrupole_coupling_size_MHz": 1.76, "highest_NQR_line_MHz": 1.01}}}, "structure": {"cell": {"a": 16.152, "b": 4.116, "c": 7.677, "beta": 99.6}, "sites": [["Li", "2a", 0, 0, 0], ["Ag", "2c", 0, 0, 0.5], ["Ag", "4i", 0.3312, 0, 0.1664], ["Ce", "4i", 0.3447, 0, 0.6813], ["S", "4i", 0.1674, 0, 0.0895], ["S", "4i", 0.1691, 0, 0.5664], ["S", "4i", 0.4934, 0, 0.2441]], "relaxed_in": "r²SCAN", "starting_structure": "a calculated one from the Alexandria database"}, "ground_state": {"method": "r²SCAN", "program": "dft", "energy_above_hull_meV_per_atom": 51, "magnetic_order": "none"}, "notes_on_the_results": {"notes": ["In 10²¹ V/m², Vzz comes out as +8.76 (asymmetry 0.06) at Ce. That isn't given as a value, since the f shell may be partly filled, and this calculation can't be relied on for which of its orbitals are filled.", "Where the asymmetry is near 1, Vzz's sign and axis say little.", "The remaining notes are on the crystal's structure and ground state.", "Its Ce comes out tetravalent, with no moment, which is doubtful in a compound without N, O, F or Cl: in our tests Ce was trivalent in all 30 such compounds that had a gap and a measured structure, though most of their formulas ask for that. So the real crystal, if it exists, may have moments on Ce, and then a narrower gap or none, whatever the method's usual error."]}, "run_times": {"this_property": ["r²SCAN single point with electric field gradients (12 atoms, 160 k-points): 71 s on 4 vCPUs (Intel Xeon)."]}}